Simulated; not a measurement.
{"formula": "K4Fe3F12", "space_group": "C2/m", "property": "dielectric response", "method": {"name": "r²SCAN+U (U = 2.5 eV on Fe) finite displacements for the vibrations and the Born charges, by forces and Berry phases, and HSE06 perturbation theory for the electronic permittivity, at 0 K, in its magnetic order", "program": "dft", "known_error": "In our tests of this method on magnetic insulators in which HSE06 gave a value, most of them with a U, the electronic permittivity was typically 5% from the measured one (12 crystals, whose mean errors reached 10%), and the static one typically 7% (15, many measured at room temperature, whose mean errors reached 21%)."}, "notes": ["Perturbation theory here doesn't take r²SCAN with spin, so the electronic permittivity is HSE06's, on the same structure.", "The indices and the reflectance, at normal incidence, hold well below the gap and above the vibrations, and the polarisability is by Clausius and Mossotti's relation. A single permittivity is a mean over directions, and the single index and the reflectance follow from the mean electronic permittivity. The principal indices are listed lowest first, and the birefringence is their spread.", "Tensors have x along a and y in the plane of a and b, and a Born tensor is that of the atom at its site's listed position, with a row for each direction of the field. An element's sites are numbered in the structure's order.", "The listed frequencies are harmonic, at Γ and transverse, with each degenerate set given once, and a negative one is imaginary. Stability away from Γ wasn't calculated.", "The remaining notes are on the crystal's structure and ground state.", "In our tests on five chlorides and bromides, the gap in r²SCAN with a U was up to 1.5 eV too narrow. We have tested no fluoride, whose gap may be several eV too narrow.", "r²SCAN+U can choose the wrong magnetic order, or give one to a crystal that really has none.", "With a U, an order of the d orbitals can distort a crystal far more than it really does."], "caution": "Some of these results are doubtful; see the notes after them.", "structure": {"cell": {"a": 9.963, "b": 5.758, "c": 9.838, "beta": 109.31}, "sites": [["K", "4i", 0.1392, 0, 0.4152], ["K", "4i", 0.2854, 0, 0.8628], ["Fe", "2a", 0, 0, 0], ["Fe", "4i", 0.42, 0, 0.2568], ["F", "4i", 0.2177, 0, 0.1217], ["F", "4i", 0.3838, 0, 0.6419], ["F", "8j", 0.0438, 0.2611, 0.8792], ["F", "8j", 0.1274, 0.2553, 0.6415]], "relaxed_in": "r²SCAN+U (U = 2.5 eV on Fe)", "starting_structure": "a measured one from the Crystallography Open Database"}, "values": {"static_permittivity": null, "electronic_permittivity": 2.26, "ionic_permittivity": null, "refractive_index": 1.5, "principal_refractive_indices": [1.489, 1.507, 1.509], "birefringence": 0.02, "reflectance_below_the_gap": 0.04, "electronic_polarisability_Å3_per_formula_unit": 18.8, "static_permittivity_tensor": null, "electronic_permittivity_tensor": [[2.28, 0, 0], [0, 2.27, 0], [0, 0, 2.22]], "born_charges_e": [{"site": "K1", "mean": 1.26, "tensor": [[1.23, 0, 0], [0, 1.23, 0], [0, 0, 1.33]]}, {"site": "K2", "mean": 1.16, "tensor": [[1.2, 0, 0], [0, 1.19, 0], [0, 0, 1.1]]}, {"site": "Fe1", "mean": 2.34, "tensor": [[2.4, 0, -0.08], [0, 2.51, 0], [-0.07, 0, 2.11]]}, {"site": "Fe2", "mean": 3.21, "tensor": [[3.27, 0, 0.01], [0, 3.26, 0], [0, 0, 3.1]]}, {"site": "F1", "mean": -1.17, "tensor": [[-1.55, 0, -0.57], [0, -0.84, 0], [-0.52, 0, -1.1]]}, {"site": "F2", "mean": -1.1, "tensor": [[-1.43, 0, -0.33], [0, -0.8, 0], [-0.39, 0, -1.07]]}, {"site": "F3", "mean": -1.17, "tensor": [[-1.01, -0.33, 0.31], [-0.32, -1.38, 0.49], [0.28, 0.46, -1.14]]}, {"site": "F4", "mean": -1.1, "tensor": [[-0.95, 0.27, 0.17], [0.27, -1.27, -0.29], [0.19, -0.34, -1.07]]}], "infrared_active_frequencies_cm-1": [81, 91, 92, 106, 107, 125, 140, 141, 148, 176, 184, 185, 214, 229, 234, 246, 246, 255, 258, 259, 276, 395, 413, 458, 511, 513, 568], "permittivity_that_each_adds": null, "other_optical_frequencies_cm-1": [-179, 32, 77, 78, 93, 113, 116, 118, 121, 138, 145, 149, 150, 155, 183, 187, 247, 255, 256, 265, 267, 311, 355, 503, 505, 536, 579], "highest_polar_longitudinal_frequency_cm-1": 588}, "ground_state": {"method": "r²SCAN+U", "program": "dft", "energy_above_hull_meV_per_atom": 0, "magnetic_order": "ferrimagnetic", "kind_of_order_is_decided_in_this_method": false}, "notes_on_the_results": {"notes": ["The static permittivity is too unsure to count as a result. A vibration at Γ is imaginary, at 179i cm⁻¹, so in r²SCAN+U the crystal would distort, unless zero-point motion or heat holds it. The ions' response holds only at a minimum. Moving the atoms along the vibration at 179i cm⁻¹ would lower the space group to P-1. As calculated, the static permittivity would be 8.30 along b, and from 6.87 to 8.25 in the plane of a and c, with a mean of 7.81.", "The lowest optical vibration's kinetic energy is 99% F, and the highest one's 82% F and 18% Fe.", "By site, the lowest vibration's kinetic energy is 91% F3.", "Where the gap without exact exchange is narrow or closed, as it is here, HSE06's electronic permittivity can be far off.", "The structure's symmetry forbids piezoelectricity.", "For comparison, the crystal was relaxed again and calculated wholly in PBEsol, with a U of 3.5 eV on Fe. Its volume there is 0.6% larger. Its gap on the k-mesh is then 1.34 eV. That gives a mean electronic permittivity of 2.52 and no firm static one, with the lowest vibration at 140i cm⁻¹. That relaxation, and any run in PBEsol with phonons or Berry phases, count in this record's times, but not in its values.", "The remaining notes are on the crystal's structure and ground state.", "The crystal's structure is within 0.1 Å of space group R-3m.", "The crystal's relaxation began in space group R-3m with 19 atoms in the primitive cell, and didn't keep that symmetry.", "The magnetic order is undecided, since the lowest states are too close to rank with confidence."]}, "run_times": {"this_property": ["r²SCAN+U finite-difference Γ-point phonons with their ground state (19 atoms, 32 k-points, spin-polarised): 25 min on 16 vCPUs (AMD EPYC).", "r²SCAN+U single point with Berry-phase polarisation, 12 runs (19 atoms, 48 k-points, spin-polarised): 29 to 46 s each on 4 vCPUs (AMD EPYC), summing to 7.9 min.", "r²SCAN+U single point with Berry-phase polarisation, 23 runs (19 atoms, 48 k-points, spin-polarised): 19 to 35 s each on 16 vCPUs (AMD EPYC), summing to 10 min.", "HSE06 single point (19 atoms, 15 k-points, spin-polarised): 3.2 min on 16 vCPUs (AMD EPYC).", "HSE06 DFPT permittivity and Born charges with their ground state (19 atoms, 15 k-points, further k-points of its own for the field's response, spin-polarised): 3.3 min on 32 vCPUs (AMD EPYC).", "PBEsol+U single point, 4 runs (19 atoms, spin-polarised): from 11 s (24 k-points, light settings) to 22 s (32 k-points) on 4 vCPUs (AMD EPYC), summing to 61 s.", "PBEsol+U search for the lowest filling of the orbitals, 2 runs (19 atoms, 15 k-points, spin-polarised, light settings): 12 to 50 s each on 4 vCPUs (AMD EPYC).", "PBEsol+U relaxation, 2 runs (19 atoms, spin-polarised): 20 s (32 k-points, 8 steps) and 25 s (192 k-points, 2 steps) on 16 vCPUs (AMD EPYC).", "PBEsol+U single point with band energies, 2 runs (19 atoms, 192 k-points, spin-polarised): 21 s (bands at 18 k-points) and 26 s (bands at 89 k-points) on 16 vCPUs (AMD EPYC).", "PBEsol+U DFPT Γ-point phonons, permittivity and Born charges with their ground state (19 atoms, 64 k-points, 128-point k-mesh for the field's response in a reduced basis, spin-polarised): 26 min on 16 vCPUs (AMD EPYC).", "Together these used 20 vCPU-hours."]}}